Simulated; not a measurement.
{"formula": "C7H7LaN2O8", "space_group": "P-1", "property": "band gap", "method": {"name": "HSE06, without phonons or spin–orbit coupling, but for the values that name the coupling", "program": "dft"}, "notes": ["Coordinates of k are in the reciprocal axes of the conventional cell."], "structure": {"cell": {"a": 7.861, "b": 8.631, "c": 8.721, "alpha": 115.24, "beta": 99.72, "gamma": 97.32}, "sites": [["La", "2i", 0.1624, 0.4206, 0.1781], ["C", "2i", 0.0716, 0.9938, 0.07], ["C", "2i", 0.1127, 0.3463, 0.7526], ["C", "2i", 0.2298, 0.2216, 0.7465], ["C", "2i", 0.2436, 0.09, 0.5899], ["C", "2i", 0.4194, 0.1288, 0.8985], ["C", "2i", 0.4324, -0.0043, 0.7414], ["C", "2i", 0.4412, 0.5263, 0.5659], ["O", "2i", 0.0119, 0.3264, 0.6159], ["O", "2i", 0.0547, 0.8492, 0.0749], ["O", "2i", 0.078, 0.7057, 0.7104], ["O", "2i", 0.1172, 0.4672, 0.9031], ["O", "2i", 0.1921, 0.1275, 0.1672], ["O", "2i", 0.2851, 0.529, 0.5049], ["O", "2i", 0.2968, 0.7315, 0.2505], ["O", "2i", 0.4913, 0.4375, 0.2794], ["N", "2i", 0.3155, 0.2388, 0.9009], ["N", "2i", 0.3431, 0.9755, 0.588], ["H", "2i", 0.0229, 0.7182, 0.6084], ["H", "2i", 0.1614, 0.6338, 0.6626], ["H", "2i", 0.1728, 0.076, 0.4648], ["H", "2i", 0.2243, 0.7801, 0.187], ["H", "2i", 0.3213, 0.817, 0.3769], ["H", "2i", 0.4938, 0.1483, 0.0242], ["H", "2i", 0.4816, 0.0936, 0.2596]], "relaxed_in": "r²SCAN+rVV10", "starting_structure": "a measured one from the Crystallography Open Database"}, "values": {"band_gap_eV": 4.42, "gap_type": "indirect", "valence_top_at": "zone-boundary point k = (0.5, 0, −0.5)", "conduction_bottom_at": "zone-boundary point k = (0, 0.5, −0.5)", "least_direct_gap_eV": 4.46, "least_direct_gap_at": "zone-boundary point k = (0, 0.5, −0.5)", "band_gap_with_spin_orbit_eV": 4.42}, "ground_state": {"method": "r²SCAN+rVV10", "program": "dft", "energy_above_hull_meV_per_atom": 149, "band_gap_eV": 3.15, "magnetic_order": "none"}, "notes_on_the_results": {"notes": ["Spin–orbit coupling doesn't change the gap in r²SCAN on this structure, and so is taken not to change HSE06's."], "on_the_method": {"known_error": "In our tests on crystals other than halides to which it gave 4 to 6 eV, HSE06 missed 14 measured band gaps by 0.4 eV on average, nearly always too narrow, and 28 edges of absorption by as much, either way."}}, "run_times": {"this_property": ["HSE06 single point with band energies (50 atoms, 18 k-points, bands at 6 k-points): 36 s on 32 vCPUs (AMD EPYC).", "r²SCAN single point, 2 runs (50 atoms): 10 s (3×3×3 k-mesh) and 31 s (96 k-points) on 16 vCPUs (AMD EPYC).", "r²SCAN single point with band energies, 2 runs (50 atoms, 3×3×3 k-mesh): 21 s (bands at 52 k-points) and 30 s (bands at 93 k-points) on 16 vCPUs (AMD EPYC).", "r²SCAN+SOC single point with band energies (50 atoms, 3×3×3 k-mesh, with a search for the band edges over many further k-points): 47 s on 16 vCPUs (Intel Xeon).", "Together these used 56 vCPU-minutes.", "Of these, the runs added for a study of the band edges with spin–orbit coupling (methods run: r²SCAN, r²SCAN+SOC) used 37 vCPU-minutes.", "A calculation may also rest on runs that weren't added for it."]}}